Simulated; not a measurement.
{"formula": "ZrP2", "space_group": "Pnma", "property": "electron–phonon coupling and superconductivity", "method": {"name": "Harmonic phonons and their coupling to the electrons by linear response in r²SCAN, without spin–orbit coupling, and then the isotropic Eliashberg equations, with an assumed μ* of 0.13, the conventional value (arXiv:cond-mat/9604124), which we take at the phonons' root mean square energy", "program": "dft", "known_error": "In our tests on 39 superconductors it gave 0.3 to 5.5 times the measured transition temperature, and typically 1.3 times, on 20 its λ was typically 1.5 times the value inferred from experiment, and a few metals that hardly superconduct, or don't, got transitions of up to 12 K."}, "notes": ["The mesh of phonons stands for a supercell 11 Å wide. The electrons' smearing of 0.4 eV, with which the phonons were calculated, can hide a weak charge-density wave. For the sums over the Fermi surface, the phonons and their coupling were interpolated onto a much denser mesh.", "A transition temperature of zero means that none was found down to 0.1 K."], "caution": "Some of these results are doubtful; see the notes after them.", "values": {"electron_phonon_coupling_lambda": 0.18, "lambda_by_the_element_that_moves": {"Zr": 0.07, "P": 0.11}, "three_lowest_branches_share_of_lambda_percent": 14, "most_strongly_coupled_share_of_the_zone_that_gives_half_of_lambda_percent": 23, "superconducting_temperature_K": 0.0, "superconducting_temperature_at_other_mu_star_K": {"0.10": 0, "0.16": 0}, "superconducting_temperature_anisotropic_K": 0.0, "sommerfeld_coefficient_with_phonon_enhancement_mJ_per_K2_per_mol_of_formula_units": 0.97, "states_of_both_spins_at_fermi_level_per_eV_per_atom": 0.12, "plasma_energy_eV": 2.3, "root_mean_square_fermi_speed_1e6_m_per_s": 0.53, "coupling_weighted_logarithmic_mean_phonon_energy_meV": 25, "coupling_weighted_root_mean_square_phonon_energy_meV": 29, "lambda_times_mean_square_phonon_energy_meV2": 150, "phonon_energy_below_which_half_of_lambda_lies_meV": 30, "highest_phonon_energy_meV": 50}, "structure": {"cell": {"a": 6.516, "b": 3.526, "c": 8.794}, "sites": [["Zr", "4c", 0.2186, 0.25, 0.1623], ["P", "4c", 0.097, 0.25, 0.8545], ["P", "4c", 0.108, 0.25, 0.4606]], "relaxed_in": "r²SCAN", "starting_structure": "a measured one from the Crystallography Open Database"}, "ground_state": {"method": "r²SCAN", "program": "dft", "energy_above_hull_meV_per_atom": 0, "magnetic_order": "none"}, "notes_on_the_results": {"notes": ["The density of states is averaged over much less than 0.1 eV, and a mean over that range differs from it.", "With an eighth of the points on the mesh for the Fermi surface, λ comes out 4% higher. The full mesh's density of states is within 3% of the converged one. There were 2 runs, in which the phonons' mesh, the k-points and the Fermi surface's mesh stood for supercells of the following widths. At 11, 34 and 90 Å, the Fermi surface wasn't well resolved, and λ was 0.18. The run at 11, 34 and 135 Å gave this result. The phonons' own mesh wasn't refined. At q = (0, 0, 0.5), q = (0, 0.5, 0.5), q = (0.5, 0, 0.5) and q = (0.5, 0.5, 0.5) in the reciprocal axes of the cell that is given, where a distortion would double the primitive cell, the phonons are merely interpolated, so an instability there could be missed."]}, "run_times": {"this_property": ["r²SCAN single point, 2 runs (12 atoms): 6 s (48 k-points) and 25 s (420 k-points) on 4 vCPUs (AMD EPYC).", "r²SCAN relaxation (12 atoms, 192 k-points, 2 steps): 10 s on 16 vCPUs (AMD EPYC).", "r²SCAN DFPT electron–phonon coupling with its ground state, Boltzmann resistivity and Eliashberg equations, 2 runs (12 atoms, 216 k-points, 8-point q-mesh): 58 min (4,096-point fine k- and q-mesh) and 61 min (13,824-point fine k- and q-mesh) on 60 vCPUs (Intel Xeon).", "Together these used 118 vCPU-hours.", "Of these, the runs added for the Boltzmann equation for a metal (methods run: r²SCAN, r²SCAN DFPT) used 58 vCPU-hours.", "Of these, the runs added for Eliashberg theory (methods run: r²SCAN DFPT) used 61 vCPU-hours.", "A calculation may also rest on runs that weren't added for it."]}}